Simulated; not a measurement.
{"formula": "Hf2N2Se", "space_group": "P6_3/mmc", "property": "lattice thermal conductivity", "of": {"temperature_K": 600}, "method": {"name": "the phonons' Boltzmann equation with three-phonon, four-phonon and isotope scattering, and wave-like tunnelling between branches, on forces from r²SCAN", "program": "Our DFT code, phono3py 4.13 and FourPhonon 1.3, with our own scripts for the force constants", "known_error": "In our test of r²SCAN near 300 K on 44 crystals that are bonded in three dimensions, it lay typically 13% above single crystals' measured values and 50% above polycrystals', and one in ten was off by a factor of 2."}, "notes": ["The crystal is taken as perfectly ordered, and any mixing of its elements on one kind of site, as in a solid solution, would usually lower the conductivity, and greatly if their masses differ widely.", "The conductivity is a mean over directions, for the perfect lattice as it is at 0 K, whether or not that survives to this temperature.", "The force constants were fitted to the forces in 68 randomly displaced supercells, with Born charges found by perturbation theory in our DFT code with r²SCAN.", "The strongest bonds set the cubic forces' share, which says little of a loosely held atom.", "The carriers' medians are weighted by the heat that each mode carries, and that of the free path needn't be the product of the other two. These medians follow whichever modes still carry the heat, so more scattering can raise them.", "The carriers' speed along a direction is only its part that way, and the figures that name no direction are of the mean.", "Branches are counted from the lowest at each wavevector.", "The phonons' mesh has 1,125 wavevectors, and a listed mode's share of the heat is that of all its equivalent wavevectors together. The modes nearest Γ also stand for the longer waves that the mesh misses, so their shares, and those of the lowest frequencies, depend on the mesh.", "Tunnelling between branches is in the conductivity, and is left out of the shares of the heat and of the medians.", "The grains' walls are taken to scatter every phonon. The values by axis within one grain include tunnelling.", "Wavevectors q are in the reciprocal axes of the conventional cell.", "The values leave out spin–orbit coupling."], "caution": "Some of these results are doubtful; see the notes after them.", "values": {"conductivity_W_per_m_K": 7.9, "conductivity_by_axis_W_per_m_K": {"a": 9.8, "b": 9.8, "c": 4.3}, "isotopically_pure_conductivity_W_per_m_K": 8.1, "conductivity_in_100_nm_grains_W_per_m_K": 6.1, "conductivity_by_axis_within_one_100_nm_grain_W_per_m_K": {"a": 7.6, "b": 7.6, "c": 3.1}, "frequency_below_which_heat_is_carried_in_100_nm_grains_cm-1": {"50%": 107, "90%": 192}, "percent_of_heat_by_the_lowest_three_branches_in_100_nm_grains": 36, "lattice_thermal_diffusivity_mm2_per_s": 3.1, "isochoric_heat_capacity_MJ_per_m3_K": 2.6, "heat_carriers": {"median_free_path_nm": 17, "median_speed_km_per_s": 2.4, "median_lifetime_ps": 7.7, "percent_of_heat_capacity_that_carries_half_the_heat": 4.3}, "heat_carriers_along_the_best_direction": {"median_speed_km_per_s": 1.7, "median_lifetime_ps": 7.6, "percent_of_heat_capacity_that_carries_half_the_heat": 2.9}, "heat_carriers_along_the_worst_direction": {"median_speed_km_per_s": 1.8, "median_lifetime_ps": 8.5, "percent_of_heat_capacity_that_carries_half_the_heat": 0.93}, "frequency_below_which_heat_is_carried_cm-1": {"50%": 96, "90%": 177}, "percent_of_heat_by_frequency_cm-1": {"0 to 25": 4, "25 to 50": 19, "50 to 75": 12, "75 to 100": 18, "100 to 125": 16, "125 to 150": 13, "150 to 175": 7, "175 to 200": 4, "200 to 225": 2, "over 225": 5}, "percent_of_heat_by_branch": {"1": 16, "2": 13, "3": 15, "4": 10, "5": 8, "6": 8, "7 to 30": 30}, "modes_that_carry_the_most_heat": [{"branch": 3, "at": "q = (1/15, 0, 0)", "equivalent_wavevectors": 6, "frequency_cm-1": 37, "speed_km_per_s": 5.1, "lifetime_ps": 44, "percent_of_heat": 4.4}, {"branch": 2, "at": "q = (1/15, 0, 1/5)", "equivalent_wavevectors": 12, "frequency_cm-1": 26, "speed_km_per_s": 2.9, "lifetime_ps": 54, "percent_of_heat": 2.8}, {"branch": 3, "at": "q = (1/15, 0, 1/5)", "equivalent_wavevectors": 12, "frequency_cm-1": 44, "speed_km_per_s": 4.9, "lifetime_ps": 16, "percent_of_heat": 2.2}, {"branch": 1, "at": "q = (1/15, 0, 0)", "equivalent_wavevectors": 6, "frequency_cm-1": 17, "speed_km_per_s": 2.4, "lifetime_ps": 98, "percent_of_heat": 2.2}, {"branch": 3, "at": "q = (0, 0, 1/5)", "equivalent_wavevectors": 2, "frequency_cm-1": 26, "speed_km_per_s": 5.1, "lifetime_ps": 70, "percent_of_heat": 1.6}, {"branch": 1, "at": "q = (1/15, 0, 1/5)", "equivalent_wavevectors": 12, "frequency_cm-1": 22, "speed_km_per_s": 2.5, "lifetime_ps": 29, "percent_of_heat": 1.1}, {"branch": 2, "at": "q = (1/15, 0, 2/5)", "equivalent_wavevectors": 12, "frequency_cm-1": 37, "speed_km_per_s": 2.9, "lifetime_ps": 28, "percent_of_heat": 1.1}, {"branch": 5, "at": "q = (2/15, 1/15, 1/5)", "equivalent_wavevectors": 24, "frequency_cm-1": 95, "speed_km_per_s": 3.9, "lifetime_ps": 7.5, "percent_of_heat": 1.0}], "heat_capacity_weighted_anharmonic_linewidth_percent_of_frequency": 1.5, "cubic_forces_at_classical_thermal_displacements_percent_of_harmonic": 18, "four_phonon_percent_of_heat_carrying_phonons_scattering": 10, "tunnelling_percent_of_conductivity": 2}, "structure": {"cell": {"a": 3.616, "c": 13.185}, "sites": [["Hf", "4f", "1/3", "2/3", 0.0981], ["N", "4f", "1/3", "2/3", 0.5659], ["Se", "2b", 0, 0, 0.25]], "relaxed_in": "r²SCAN", "starting_structure": "a calculated one from the Open Quantum Materials Database"}, "ground_state": {"method": "r²SCAN", "program": "our DFT code", "energy_above_hull_meV_per_atom": 0, "magnetic_order": "none"}, "notes_on_the_results": {"notes": ["The conductivity would be 15% higher without four-phonon scattering, and 5% lower in the relaxation-time approximation.", "Our own correction for the longest sound waves, which phono3py's mesh samples poorly, gives 7% of the conductivity.", "By the fitted force constants, the lowest optical mode at Γ is 52 cm⁻¹, moving the atoms mostly perpendicular to c, with 94% of its kinetic energy on Hf; and the lowest mode of the waves that double the cell, at A, is 34 cm⁻¹, moving the atoms mostly perpendicular to c, with 82% of its kinetic energy on Hf and 12% on Se. Under 40 cm⁻¹ the fit can be off by tens of cm⁻¹, and can hide a weak instability. A mode can be low because its atoms are heavy, so these shares needn't show which atom is held most loosely.", "A separate calculation of its harmonic spectrum, by frozen waves, found no imaginary mode at its own wavevectors.", "The remaining notes are on the crystal's structure and ground state.", "An estimate puts this formula's other structure higher. It rests on a stored DFT result in VASP's r²SCAN+rVV10, shifted by a fit to the scale of our DFT code's r²SCAN. Only the shift depends on a structure that a learned potential relaxed.", "At its size, the gap in r²SCAN is typically 20 to 40% too narrow, by our tests, and can be under half the real one."]}, "run_times": {"this_property": ["Drawing of randomly displaced supercells: 2 s on 4 vCPUs (Intel Xeon).", "Our DFT code, r²SCAN single point, 58 runs: from 13 s (40 atoms, 15 k-points) to 30 s (50 atoms, 24 k-points) on 16 vCPUs (AMD EPYC), summing to 18 min.", "Our DFT code, r²SCAN single point, 14 runs (30 atoms): from 29 s (18 k-points) to 39 s (20 k-points) on 4 vCPUs (AMD EPYC), summing to 8.2 min.", "Our DFT code, r²SCAN DFPT permittivity and Born charges with their ground state (10 atoms, 128 k-points, further k-points of its own for the field's response): 15 s on 16 vCPUs (AMD EPYC).", "phono3py and FourPhonon, phonon Boltzmann transport with three-phonon scattering and randomly sampled four-phonon processes, after a fit of force constants to given forces (10 atoms, 1,125 three-phonon q-points): 3.2 min on 16 vCPUs (Intel Xeon).", "Together these used 6.3 vCPU-hours."]}}